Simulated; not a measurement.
{"formula": "Zr5Ga2Ge", "space_group": "I4/mcm", "property": "magnetic ordering temperature, exchange couplings and magnons", "method": {"name": "r²SCAN linear response, with a classical Monte Carlo", "program": "The DFT code and UppASD 6.0.2"}, "notes": ["The spins are turned slightly, with all the electrons free to relax, and the energy is mapped on E = −Σ J e·e over pairs of unit vectors, so a positive J favours parallel spins.", "The Curie–Weiss temperature is much rougher than an ordering temperature, and can have the wrong sign where couplings compete.", "A coupling's neighbours are the number of such pairs that an atom of its first site has, on average.", "An element's sites are numbered as they come in the structure.", "The remaining notes are on the crystal's structure and ground state.", "r²SCAN can give a metal moments that are too large, or that the real one lacks, and can choose the wrong order."], "caution": "Some of these results are doubtful; see the notes after them.", "values": {"curie_temperature_K": null, "mean_field_temperature_K": 366, "curie_weiss_temperature_K": 345, "model_keeps_the_order": true, "magnon_bandwidth_meV": 612, "mean_spins_with_what_they_induce_μB": {"Zr1": 1.13, "Zr2": 0.62}, "chief_couplings": [{"pair": "Zr2–Zr2", "distance_Å": 3.01, "neighbours": 1, "J_meV": 36.9}, {"pair": "Zr2–Zr2", "distance_Å": 3.41, "neighbours": 1, "J_meV": -0.5}, {"pair": "Zr2–Zr2", "distance_Å": 3.48, "neighbours": 2, "J_meV": -0.7}, {"pair": "Zr2–Zr2", "distance_Å": 3.77, "neighbours": 4, "J_meV": -4.6}, {"pair": "Zr2–Zr2", "distance_Å": 3.79, "neighbours": 1, "J_meV": -2.4}, {"pair": "Zr2–Zr2", "distance_Å": 5.38, "neighbours": 2, "J_meV": 4.9}, {"pair": "Zr1–Zr2", "distance_Å": 3.27, "neighbours": 8, "J_meV": 21.8}, {"pair": "Zr1–Zr2", "distance_Å": 5.15, "neighbours": 8, "J_meV": 3.2}, {"pair": "Zr1–Zr2", "distance_Å": 5.29, "neighbours": 8, "J_meV": 2.7}, {"pair": "Zr1–Zr1", "distance_Å": 5.07, "neighbours": 4, "J_meV": -7.7}]}, "structure": {"cell": {"a": 7.165, "c": 12.597}, "sites": [["Zr", "4c", 0, 0, 0], ["Zr", "16l", 0.1681, 0.6681, 0.1505], ["Ga", "8h", 0.3711, 0.8711, 0], ["Ge", "4a", 0, 0, 0.25]], "relaxed_in": "r²SCAN", "starting_structure": "a calculated one from the Alexandria database"}, "ground_state": {"method": "r²SCAN", "program": "dft", "energy_above_hull_meV_per_atom": 52, "magnetic_order": "ferromagnetic"}, "notes_on_the_results": {"notes": ["In this calculation it is a metal.", "All of one atom's couplings add up to: Zr1 +143, Zr2 +78.6 meV. The model fades them out between 12 and 24 Å, and each sum is of the faded ones, though the chief couplings are given whole. Couplings that aren't listed change these sums markedly.", "In the model this order is stable against every small turn, so no spiral, canting or other order lies lower.", "In a classical Monte Carlo (UppASD) it orders at 165 K, against 366 K in mean field. Many other orders have almost the same energy, and the order in which the simulated sample began may only be frozen in, so the Monte Carlo's figure is an upper bound.", "The magnons are from linear spin-wave theory without anisotropy, and the stiffness D of ħω = Dq² is 150 meV Å², the geometric mean of three principal values that run from 77 to 570. That is an exchange stiffness A of 1.3 pJ/m. But the long waves depend too much on distant couplings for that to be given as a value. The higher magnons would be broadened by the electrons' spin flips. The model holds these small moments at a fixed size, so its magnons may be far off.", "The response is on a k-mesh of 343 points, with a smearing of 0.1 eV.", "A metal's distant couplings converge slowly. In our test on 142 metals of up to 16 atoms, by the force theorem, a k-mesh 1.5 times as fine, with the couplings faded out by 36 Å, changed the mean-field temperature by a median 1%. It changed those stiffnesses and magnon speeds that we would give as values by a median 3%, and one in ten by over 14%, and it reversed the order's stability against small turns in 9 of the metals."]}, "run_times": {"this_property": ["r²SCAN single point (16 atoms, 75 k-points, spin-polarised, light settings): 29 s on 4 vCPUs (Intel Xeon).", "r²SCAN single point with exchange couplings (16 atoms, 7×7×7 k-mesh, spin-polarised): 24 min on 16 vCPUs (Intel Xeon).", "UppASD, classical Heisenberg Monte Carlo temperature scan with the model's ground state and spin waves (10 spins and 9,010 couplings per cell, supercells of some thousands of spins): 6.4 min on 4 vCPUs (AMD EPYC).", "Together these used 6.8 vCPU-hours."]}}